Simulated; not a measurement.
{"formula": "K2AgIn3Se6", "space_group": "C2/c", "property": "relaxed structure and ground state", "method": {"name": "vdW-DF2", "program": "VASP 6.6.1", "in_general": "The crystal is relaxed with density functional theory in VASP, a plane-wave PAW code, using vdW-DF2, a nonlocal van der Waals functional, with spin. DFT starts from a learned potential's guess (PET-MAD or PET-OMat) where that lies near the starting structure, and from the starting structure too where the guess goes far. A few collinear magnetic orders are tried wherever a moment survives, and the relaxation keeps the starting symmetry unless such an order lowers it. All this is at 0 K, for perfectly ordered crystals, without zero-point energy, spin–orbit coupling or a Hubbard U. VASP gives the energies, forces and stresses, and our own optimiser moves the atoms and the cell, with the stress corrected for the finite cutoff."}, "structure": {"cell": {"a": 12.171, "b": 12.156, "c": 21.991, "beta": 98.36}, "sites": [["K", "8f", 0.0682, 0.1766, 0.0844], ["K", "8f", 0.1539, 0.4517, 0.4155], ["Ag", "4e", 0, 0.0645, 0.25], ["Ag", "4e", 0, 0.5665, 0.25], ["In", "8f", 0.037, 0.1844, 0.8924], ["In", "8f", 0.2121, 0.4358, 0.6083], ["In", "8f", 0.2466, 0.1855, 0.75], ["Se", "8f", 0.04, 0.3382, 0.5354], ["Se", "8f", 0.1004, 0.4256, 0.1728], ["Se", "8f", 0.1174, 0.0541, 0.6723], ["Se", "8f", 0.142, 0.2036, 0.3278], ["Se", "8f", 0.1538, 0.0314, 0.9648], ["Se", "8f", 0.1581, 0.3155, 0.8283]], "relaxed_in": "vdW-DF2", "starting_structure": "a calculated one from the Materials Project", "before_relaxation": {"space_group": "C2/c", "cell": {"a": 11.748, "b": 11.724, "c": 21.384, "beta": 98.1}, "sites": [["K", "8f", 0.0699, 0.1773, 0.0831], ["K", "8f", 0.1549, 0.4498, 0.4168], ["Ag", "4e", 0, 0.0625, 0.25], ["Ag", "4e", 0, 0.5653, 0.25], ["In", "8f", 0.0351, 0.1862, 0.8886], ["In", "8f", 0.2146, 0.4369, 0.6117], ["In", "8f", 0.2471, 0.186, 0.75], ["Se", "8f", 0.0483, 0.334, 0.5393], ["Se", "8f", 0.1006, 0.4261, 0.1748], ["Se", "8f", 0.1171, 0.0544, 0.6744], ["Se", "8f", 0.1397, 0.201, 0.3254], ["Se", "8f", 0.1564, 0.0385, 0.9609], ["Se", "8f", 0.1556, 0.3175, 0.8257]]}}, "values": {"volume_Å3_per_atom": 33.53, "density_g_per_cm3": 4.14, "formation_energy_eV_per_atom": -0.787, "band_gap_eV": 0.7, "least_direct_gap_eV": 0.7, "magnetic_order": "none"}, "notes_on_the_results": {"notes": ["Relaxed K₂AgIn₃Se₆: space group C2/c, 48 atoms in the primitive cell, 33.53 Å³ per atom, 4.14 g/cm³", "Neighbours: K1 and K2 have 7 Se at 3.40 to 3.74 Å. Ag1 and Ag2 have 4 Se at 2.78 to 2.81 Å [AgSe₄ tetrahedron, angles 105 to 118°]. In1, In2 and In3 have 4 Se at 2.68 to 2.72 Å [InSe₄ tetrahedron, angles 99 to 121°]. Se1 and Se5 have 2 In at 2.71 to 2.72 Å (105° apart) and 3 K at 3.40 to 3.74 Å. Se2, Se3, Se4 and Se6 have 2 In at 2.68 to 2.70 Å, 1 Ag at 2.78 to 2.81 Å and 2 K at 3.41 to 3.61 Å.", "Formation energy: −0.787 eV per atom, from bcc K (space group Im-3m), fcc Ag (space group Fm-3m), tetragonal In (space group I4/mmm) and trigonal Se (space group P3_121).", "Magnetism: no moments survive from a start with parallel spins.", "Band gap (vdW-DF2): 0.70 eV, direct, at Γ."]}, "run_times": {"this_calculation": ["The learned potential PET-MAD, first guess at the structure, which DFT may not use (48 atoms): 10 s on 4 vCPUs (AMD EPYC).", "VASP, vdW-DF2 single point, 3 runs (48 atoms): from 13 min (9 k-points, spin-polarised, light settings) to 40 min (32 k-points) on 32 vCPUs, summing to 72 min.", "The learned potential PET-OMat, finite-difference Hessian to precondition DFT's relaxation (48 atoms): 11 s on 4 vCPUs (Intel Xeon).", "VASP, vdW-DF2 relaxation (48 atoms, 9 k-points, 5 steps): 42 min on 32 vCPUs (AMD EPYC).", "VASP, vdW-DF2 single point with band energies (48 atoms, 16 k-points, bands at 56 k-points): 2.1 h on 32 vCPUs (Intel Xeon).", "Together these used 130 vCPU-hours."]}}